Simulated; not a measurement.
{"formula": "Ga2GeTe", "space_group": "I-42d", "property": "electric field gradients and quadrupole couplings", "method": {"name": "r²SCAN+rVV10", "program": "dft", "known_error": "In our tests on 74 crystals, 83 quadrupole couplings of various elements lay typically 10% from the measured ones, and within 25% four times in five, though small ones can be far off."}, "notes": ["The gradients are for atoms at rest. Vzz is the tensor's principal value of largest size. A coupling is the size of eQVzz/h, for the isotope's tabulated quadrupole moment Q (Stone, IAEA, INDC(NDS)-0833, 2021).", "Spin–orbit coupling is left out, which can move the gradients at and beside Te. In our tests it moved some heavy elements' by next to nothing, and Bi's in Bi₂Se₃ by over half.", "The remaining notes are on the crystal's structure and ground state.", "Without spin–orbit coupling, a narrow gap in r²SCAN+rVV10 of a compound of Sb, Te, Hg or Tl can be too wide as well as too narrow.", "With spin–orbit coupling a gap in r²SCAN+rVV10 is usually too narrow, so it needn't be nearer the real one than the gap without."], "values": {"sites": {"Ga": {"Vzz_1e21_V_per_m2": -13.6, "asymmetry": 0.48, "Vzz_axis": "at 30° to its shortest bond (to Ge)", "isotope": "69Ga", "quadrupole_coupling_size_MHz": 56.3, "highest_NQR_line_MHz": 29.2}, "Ge": {"Vzz_1e21_V_per_m2": -0.58, "asymmetry": 0.0, "isotope": "73Ge", "quadrupole_coupling_size_MHz": 2.73, "highest_NQR_line_MHz": 0.455}, "Te": {"Vzz_1e21_V_per_m2": -2.03, "asymmetry": 0.0}}}, "structure": {"cell": {"a": 5.934, "c": 11.883}, "sites": [["Ga", "8d", 0.2056, 0.25, 0.125], ["Ge", "4a", 0, 0, 0], ["Te", "4b", 0, 0, 0.5]], "relaxed_in": "r²SCAN+rVV10", "starting_structure": "a calculated one from the Alexandria database"}, "ground_state": {"method": "r²SCAN+rVV10", "program": "dft", "energy_above_hull_meV_per_atom": 0, "magnetic_order": "none"}, "notes_on_the_results": {"notes": ["By Löwdin's projections, Ga's p orbital along the axis of Vzz holds 0.76 electrons, and the two across it 0.56 each on average. These counts move charge from anions to cations, so they compare only between sites with like neighbours, and to about 0.03 electron. They can explain a change of tens of percent in a gradient, but no smaller one."]}, "run_times": {"this_property": ["r²SCAN+rVV10 single point with electric field gradients (8 atoms, 200 k-points): 28 s on 4 vCPUs (Intel Xeon).", "r²SCAN+rVV10 single point (8 atoms, 200 k-points): 35 s on 4 vCPUs (AMD EPYC).", "Together these used 4.2 vCPU-minutes."]}}